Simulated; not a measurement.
{"formula": "C14H10N2O4PtS4", "space_group": "P-1", "property": "Bader charges", "method": {"name": "r²SCAN+rVV10, with Bader's analysis of the density", "program": "our DFT code", "known_error": "In our tests on over 100 crystals, our DFT code's and VASP's mean charges of an element differed by 0.01 e in the median, and by about 0.3 e at most, in perchlorates, where our DFT code's match a calculation with all the electrons."}, "notes": ["Sites are numbered by element in the order of the structure's list, and are given only where an element's atoms differ by 0.05 e or more.", "A Bader charge is not an oxidation state: in a salt it's usually smaller, and in an alloy it also counts how the atoms share the space.", "Our own script averages the atoms' charges, and gives any maximum of the density on a bond between two like atoms of a non-metal or metalloid to those atoms.", "The values leave out spin–orbit coupling."], "caution": "The crystal's structure or ground state is in some doubt; see the notes after the results.", "structure": {"cell": {"a": 7.104, "b": 8.093, "c": 8.235, "alpha": 83.3, "beta": 68.8, "gamma": 63.22}, "sites": [["N", "2i", 0.0165, 0.6821, 0.3689], ["H", "2i", 0.1005, 0.4803, 0.7004], ["H", "2i", 0.1351, 0.2507, 0.5285], ["H", "2i", 0.1444, 0.8409, 0.4304], ["H", "2i", 0.2415, 0.3768, 0.037], ["H", "2i", 0.4942, 0.7161, 0.1769], ["Pt", "1a", 0, 0, 0], ["C", "2i", 0.0386, 0.555, 0.2638], ["C", "2i", 0.1766, 0.7376, 0.339], ["C", "2i", 0.2294, 0.4791, 0.1188], ["C", "2i", 0.371, 0.6656, 0.1957], ["C", "2i", 0.3996, 0.5362, 0.0797], ["C", "2i", 0.4306, 0.7896, 0.6525], ["C", "2i", 0.4895, 0.9253, 0.7167], ["O", "2i", 0.3267, 0.0751, 0.3659], ["O", "2i", 0.4287, 0.314, 0.475], ["S", "2i", 0.1704, 0.7919, 0.7632], ["S", "2i", 0.3008, 0.0675, 0.8993]], "relaxed_in": "r²SCAN+rVV10", "starting_structure": "a measured one from the Crystallography Open Database"}, "values": {"mean_charges_e": {"N": -1.38, "H": 0.22, "Pt": 0.25, "C": 0.39, "O": -1.19, "S": -0.09}, "charges_of_unlike_sites_e": {"H1": 0.17, "H2": 0.55, "H3": 0.16, "H4": 0.11, "H5": 0.12, "C1": 0.49, "C2": 0.52, "C3": 0.02, "C4": 0.04, "C5": 0.02, "C6": 0.85, "C7": 0.78, "S1": -0.12, "S2": -0.07}, "mean_basin_volumes_Å3": {"N": 12.8, "H": 4.8, "Pt": 21.5, "C": 9.1, "O": 17.3, "S": 25.6}}, "ground_state": {"method": "r²SCAN+rVV10", "program": "our DFT code", "energy_above_hull_meV_per_atom": 223, "magnetic_order": "none"}, "notes_on_the_results": {"notes": ["The remaining notes are on the crystal's structure and ground state.", "In our tests on crystals of molecules, so narrow a gap in r²SCAN+rVV10 was typically 25 to 40% narrower than HSE06's."]}, "run_times": {"this_property": ["Our DFT code, r²SCAN+rVV10 single point with Bader charges (35 atoms, 120 k-points): 29 s on 16 vCPUs (AMD EPYC)."]}}